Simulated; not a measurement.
{"film": "amorphous In–Ga–Zn oxide (In:Ga:Zn = 5:1:3)", "defect": "an oxygen vacancy", "method": "Plane-wave PAW DFT in VASP 6.6.1, with the potentials In_d, Ga_d_GW, Zn, O and H, at 450 eV, in a periodic amorphous cell of about 72 metal atoms, made self-consistent at the one k-point (¼, ¼, ¼). Each run begins with a rough one in PBEsol, which in a charged cell gives a BRMIX warning, as it starts from neutral atoms. Every run is a single point at a structure that r²SCAN relaxed in our DFT code, in a cell that a learned potential had quenched. A defect's structure is a minimum from a search about one site. It needn't be the lowest there, nor its charge the stable one. The cell has one defect for about 100 O, and a uniform background cancels any charge. Its O are matched to the perfect film's by the least movement, which also names any vacant site, and a distance from the defect is from the nearest of that site and its H. r²SCAN and LAK are meta-GGAs, and HSE06 is a screened hybrid. A shift is a core electron's binding energy, as XPS sees it, less its element's mean in the perfect cell. An initial-state shift has no hole, and is that of the depth of r²SCAN's 1s level, for the metals too. A shift with the hole comes from the cost in total energy of taking an electron from one atom's O 1s, In 3d, Ga 2p or Zn 2p shell and out of the cell, while the valence electrons relax, without spin, and the atoms and the other core electrons are held. That cost less the 1s level's depth is set against its mean over eight O, or two atoms of that metal, drawn at random from the perfect cell, and the difference is added to the initial-state shift. A defect's cell is aligned with the perfect one on the levels of the half of the atoms that lie furthest from the defect. The atoms described are any hydroxyl's O, the nearest metal to any H on metal and, where electrons are trapped, the nearby metal or pair of metals whose spheres gain most s electrons in r²SCAN. Beside an H, those must also match the metals that hold the electrons in our DFT code. If that leaves no O or no metal, the most changed one is added, which is that within 4 Å whose 1s level the defect moves most, up or down. In, Ga and Zn count as bonded to O within 2.65, 2.35 and 2.5 Å, and to H within 2.45, 2.2 and 2.25, and H to O within 1.3.", "film's_making": "The film is modelled by 6 cubic, periodic and stoichiometric cells of 168 atoms, with no surface and no hydrogen of their own. A learned potential cooled each from a melt, at 10 K/ps from 1,900 to 700 K, at no pressure. 2 more of this film's cells were dropped for beginning to crystallise. r²SCAN relaxed the cells to zero pressure, though a cube keeps a shear stress of about 1 GPa, and aged them: it put a vacancy (neutral, and +2) or a proton at each O, or a hydride beside each metal atom, relaxed, undid that and relaxed again, and kept any form that was over 0.04 eV lower with no O–O or metal–metal bond. A wider search can still find lower ones. A sputtered or ALD film isn't made so, and its structure may differ.", "known_errors": "An initial-state shift can have the wrong sign beside a defect: in our first 450 or so defects, r²SCAN's hole added 0.4 to 1.0 eV at a hydroxyl, and took 0.3 to 1.0 eV from a metal with trapped electrons, 0.2 ± 0.1 from a hydride's metal and 0.1 ± 0.2 from an O beside a vacancy. Beside a charged defect that was alone, with no free carriers, the shifts would be roughly 0.2 eV higher for each positive charge and lower for each negative one, which can be 100% of them, and that isn't added. The few drawn atoms leave the zero of the shifts with a hole unsure by about 0.04 eV, or 8% of a shift of 0.5 eV. In five defects' cells, a cutoff of 600 eV or four k-points moved r²SCAN's shifts by at most 0.01 eV, or 2% of their mean size. Between gases, such shifts were within about 5% of those of PySCF with all electrons, though each metal had only two or three gases. No larger cell was tried, and no second code has repeated a film.", "lab_check": "Against hydroxyls' measured O 1s shifts in eight crystalline hydroxides and oxyhydroxides, r²SCAN's were 14% (0.16 eV) off on average, mostly too small, which passes our bar of 25%. LAK's and HSE06's were 12% off. In amorphous InGaZnO₄, ZnGa₂O₄ and ZnAl₂O₄, seven separations of O 1s from a metal's line, less the same in that metal's own oxide, were 92% (0.23 eV) off in r²SCAN, which misses that bar, though the sources themselves scatter by 0.1 to 0.3 eV. The shifts of metal–metal bonds in GaSe and InSe had the right sign and were 33% too small, but are too few for a test. No shift at a vacancy or a hydride was checked.", "series": "XPS shifts: oxygen vacancies in amorphous In–Ga–Zn oxide (In:Ga:Zn = 5:1:3)", "cell": {"name": "cell 2, site 151", "atoms_with_no_defect": "In40 Ga8 Zn24 O96", "side_Å": 12.97, "film's_density_g/cm³": 6.31}, "charge": "+2", "metals_about_the_vacant_site_in_the_perfect_film": "GaZn2", "atoms_within_4_Å_of_the_defect_or_described_below,_by_their_numbers_in_this_cell,_xyz_in_Å": "the vacant site: 0.00 0.00 0.00; Zn 67: -1.41 0.15 1.93; Zn 64: 1.24 2.11 -0.67; O 81: -1.94 1.10 -1.43; Ga 43: 0.82 -2.44 -0.72; O 162: 1.42 -2.14 1.01; O 83: -0.86 -2.30 -1.40; In 8: -2.43 -0.89 -1.41; O 101: -0.86 -1.46 2.63; O 122: 1.78 2.46 1.08; O 93: 2.05 -1.74 -1.91; Ga 42: 2.69 -1.01 1.76; O 104: 2.52 1.31 -1.84; O 109: -2.76 1.33 1.57; Zn 51: 0.77 2.08 2.67; Ga 44: 1.98 -0.23 -2.86; O 153: 0.39 0.38 -3.46; O 157: 1.83 0.04 3.00; O 136: 0.07 3.08 -1.73; O 133: -3.37 -1.46 0.57; O 145: -0.79 1.26 3.52; In 29: -0.99 1.94 -3.15; In 36: -2.95 2.53 -0.18; O 73: 3.86 -0.34 0.49; Zn 49: 0.28 -3.10 2.47", "atoms": [{"line": "O 1s of atom 101", "is": "the most changed O within 4 Å", "neighbours_(and_how_many_O_each_metal_has)": "Zn at 1.84 Å (3 O), Zn at 2.01 Å (5 O), In at 2.18 Å (6 O), In at 2.22 Å (6 O)", "from_the_defect_Å": 3.13, "in_the_perfect_film": "Zn at 1.96 Å (4 O), Zn at 2.02 Å (5 O), In at 2.13 Å (6 O), In at 2.16 Å (6 O)", "moved_from_there_Å": 0.06, "initial-state_shift_in_r²SCAN_eV": 0.21, "of_which_the_change_from_the_perfect_film_eV": 0.37, "shift_with_the_hole_eV": {"r²SCAN": 0.24, "LAK": 0.24, "HSE06": 0.23}}, {"line": "Zn 2p of atom 67", "is": "the most changed metal within 4 Å", "neighbours": "O at 1.83, 1.84 and 2.04 Å; nearest metal In at 2.90 Å", "from_the_defect_Å": 2.4, "in_the_perfect_film": "O at 1.93, 1.95, 1.96 and 2.11 Å; nearest metal Zn at 2.92 Å", "moved_from_there_Å": 0.5, "initial-state_shift_in_r²SCAN_eV": 1.25, "of_which_the_change_from_the_perfect_film_eV": 1.01, "shift_with_the_hole_eV": {"r²SCAN": 0.88, "LAK": 0.87, "HSE06": 0.92}}], "other_atoms_within_4_Å": {"columns": "the atom (and its neighbours), its distance from the defect in Å, its initial-state shift in r²SCAN, and the change in that from the perfect film, in eV", "rows": ["Zn 64 (3 O, was 4 O) 2.54 0.80 0.93", "O 81 (In3) 2.65 0.03 0.19", "Ga 43 (4 O) 2.67 0.28 -0.02", "O 162 (InGa2Zn) 2.76 0.76 -0.33", "O 83 (In2Ga) 2.83 0.53 0.12", "In 8 (5 O) 2.95 0.43 -0.11", "O 122 (GaZn2) 3.22 0.35 0.36", "O 93 (Ga2Zn) 3.30 0.32 0.25", "Ga 42 (4 O) 3.37 0.49 -0.10", "O 104 (GaZn3) 3.39 0.80 0.23", "O 109 (In3Zn) 3.44 0.12 0.33", "Zn 51 (4 O) 3.47 0.59 0.04", "Ga 44 (4 O) 3.49 0.17 0.36", "O 153 (In2Ga) 3.50 -0.46 0.11", "O 157 (InGaZn2) 3.51 0.46 0.06", "O 136 (In2Zn, was In2Zn2) 3.53 -0.07 -0.06", "O 133 (In4) 3.72 0.25 0.04", "O 145 (In2Zn2) 3.82 0.38 0.11", "In 29 (5 O) 3.83 -0.31 0.06", "In 36 (6 O) 3.89 -0.30 0.05", "O 73 (Ga2Zn2) 3.91 0.64 -0.11", "Zn 49 (5 O) 3.97 0.00 0.05"]}, "initial-state_shifts_in_r²SCAN_of_the_cell's_95_O": {"mean_change_from_the_perfect_film_of_the_14_within_4_Å_eV": 0.12, "greatest_eV": {"here": 0.85, "at_the_same_sites_in_the_perfect_film": 1.08}, "number_over_+0.8_eV": {"here": 2, "at_the_same_sites_in_the_perfect_film": 2}}, "rough_addition_to_the_shifts_beside_the_defect_if_it_were_alone,_with_no_background_or_free_carriers,_as_a_point_charge_in_the_film's_calculated_static_permittivity_eV": 0.36, "mean_seconds_for_one_hole_on_16_vCPUs,_with_the_last_two_starting_from_r²SCAN's_orbitals": {"the start in PBEsol": 260, "r²SCAN": 457, "LAK": 590, "HSE06": 2772}, "run_times": ["r²SCAN ground state, with core levels and field gradients, in VASP, 2 runs (167 to 168 atoms): 593 to 860 s each on 16 vCPUs (AMD EPYC, Intel Xeon).", "single points with a core hole in r²SCAN, then LAK, then HSE06, in VASP, 2 runs (167 atoms): 4,057 to 4,103 s each on 16 vCPUs (Intel Xeon).", "LAK ground state, with core levels and field gradients, in VASP (167 atoms): 737 s on 16 vCPUs (AMD EPYC).", "HSE06 ground state, with core levels and field gradients, in VASP (167 atoms): 2,675 s on 16 vCPUs (Intel Xeon)."]}